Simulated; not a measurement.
{"formula": "TlY(AsO4)2", "space_group": "I-4m2", "property": "effective masses", "method": {"name": "r²SCAN without spin–orbit coupling or phonons, as the bare bands' conductivity masses, averaged over each edge's carriers at 300 K", "program": "The DFT code and BoltzTraP2 26.3.1", "known_error": "We have no test on bands as narrow as its holes', whose masses depend strongly on the functional, and whose real carriers often hop as small polarons, while in our tests the electrons' masses of 12 semiconductors were 8% off HSE06's."}, "notes": ["A carrier's mass is the harmonic mean over directions.", "The distance to the next band is the least at one k-point, among the states within 0.1 eV of the edge.", "Coordinates of k are in the reciprocal axes of the conventional cell.", "The remaining notes are on the crystal's structure and ground state.", "The gap in r²SCAN is typically 20 to 30% too narrow, by our tests."], "values": {"electron_mass_mₑ": 0.37, "electron_masses_by_direction_mₑ": {"in the ab plane": 0.35, "along c": 0.41}, "electron_density_of_states_mass_mₑ": 0.36, "effective_density_of_conduction_states_at_300_K_per_cm3": 5.4e+18, "conduction_bottom_at": "Γ", "distance_to_the_next_conduction_band_eV": 3.58, "hole_mass_mₑ": 3.7, "hole_masses_by_direction_mₑ": {"in the ab plane": 3.2, "along c": 5.6}, "hole_density_of_states_mass_mₑ": 6.3, "effective_density_of_valence_states_at_300_K_per_cm3": 4e+20, "valence_top_at": "near k = (0, 0, 0.2)", "distance_to_the_next_valence_band_eV": 0.05}, "structure": {"cell": {"a": 7.079, "c": 6.281}, "sites": [["Tl", "2a", 0, 0, 0], ["Y", "2c", 0, 0.5, 0.25], ["As", "2b", 0, 0, 0.5], ["As", "2d", 0, 0.5, 0.75], ["O", "8i", 0.1813, 0, 0.675], ["O", "8i", 0.3208, 0, 0.0716]], "relaxed_in": "r²SCAN", "starting_structure": "a calculated one from the Alexandria database"}, "ground_state": {"method": "r²SCAN", "program": "dft", "energy_above_hull_meV_per_atom": 14, "magnetic_order": "none"}, "notes_on_the_results": {"notes": ["The valence band comes within 0.02 eV of its top at Γ too."]}, "run_times": {"this_property": ["r²SCAN single point with band energies, 4 runs (12 atoms, 4×4×4 k-mesh): from 12 s (bands at 1 k-point) to 27 s (bands at 90 k-points) on 4 vCPUs (Intel Xeon), summing to 67 s.", "r²SCAN single point with band energies, 3 runs (12 atoms, 4×4×4 k-mesh): from 7 s (bands at 320 k-points) to 15 s (bands at 192 k-points) on 16 vCPUs, summing to 33 s.", "BoltzTraP2, band interpolation and Boltzmann transport (12 atoms, 6 bands, 318 irreducible k-points): 14 s on 4 vCPUs (AMD EPYC).", "Together these used 14 vCPU-minutes."]}}